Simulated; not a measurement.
{"subject": "Diffusion of one Ru adatom at a B step (with a triangular microfacet), with Ge in every third site of its edge, of Ru(0001)", "series": ["Ru adatoms at a B step (with a triangular microfacet) of Ru(0001), with a solute in its edge, in which the solute changes"], "substrate": "The cell has Ru₁₀₇Ge and one adatom, in 8.07 × 19.12 Å at 90°, and is 24.6 Å high. It was cut from the hcp crystal (a = 2.691 Å in PBEsol, and r²SCAN+rVV10's c/a of 1.577), with close-packed rows along x, and its lowest 54 atoms are held. The slab is the vicinal (1 0 -1 8) face, whose straight steps have no kinks and lie only four or five rows apart. The added element's arrangement is a chosen model, and wasn't compared with others, such as mixed, clustered or misfitted ones. The clean slab was relaxed in each semilocal method, also from one random shake, which found nothing lower by over 0.02 eV. No other reconstruction was tried, whatever the real face does.", "method": {"PBEsol": "Plane-wave PAW in the DFT code, with a cutoff of 420 eV (the middle of a smooth one), 4 × 2 k-points shifted off Γ, Gaussian smearing of 0.15 eV extrapolated to zero, and a dipole correction. Spin is collinear, with a free moment. Each site and saddle is converged to 0.03 eV/Å on DFT's own forces, and each saddle's DFT curvature along its path is negative or nearly zero, unless a doubt says otherwise. Forces had an SCF tolerance of 1e-6 eV an atom, which is looser than the default. Each energy had the default, and the program's search for lower electronic states. In a magnetic slab that search keeps the order of the slab's moments.", "r²SCAN+rVV10": "Converged in the same way at its own lattice constant (+0.2%), with a cutoff of 450 eV. Its points began at PBEsol's, and it had no search of its own for other sites or paths.", "RPBE": "Converged in the same way at its own lattice constant (+1.6%), with a cutoff of 420 eV. Its points began at PBEsol's, and it had no search of its own for other sites or paths.", "search": "The learned potential PET-MAD-S v1.6.0 and then PET-OMAD-S v1.0.0, corrected to this case's 59 PBEsol points, proposed the structures. From 32 unlike places it found 15 sites and traced 10 paths between sites, and 6 exchanges with one surface atom, of which DFT followed the lowest if it came within about 0.6 eV of the hops. Every energy here is DFT's, but which sites a saddle joins, and the stability of each point in other directions, rest on that corrected potential.", "left_out": "The energies have no zero-point or thermal part, and no spin–orbit coupling. The cell is neutral, and the surface has no defects but those named."}, "known_errors": ["Against 5 measured barriers along steps, r²SCAN+rVV10's median error is 35% (0.27 eV), and against 10 measured Ehrlich–Schwoebel barriers it is 0.15 eV (120% of their mean size), with 0.68 eV the worst. PBEsol's are 39% and 136%, and RPBE's 30% and 98%. Always guessing the median measured value would err by 18% and 0.05 eV (44%), so both miss our marks. It was noticed afterwards that one measured descent probably counts from a trap at the step's brink. Counted so, r²SCAN+rVV10's median error falls to 0.10 eV (85%), which still misses. Real steps have kinks, at which descent can be easier. On flat faces, mostly of metals, r²SCAN+rVV10's barriers have a median error of 26% against 87 measurements, which misses our mark of 20%.", "Against 26 measured adsorption energies of metal atoms, nearly all on metals, r²SCAN+rVV10's median error is 26% (0.53 eV; always guessing the measured median gives 15%), and it binds too strongly in 21. That misses our mark of 10%.", "A harder search from other starts, begun on another potential, was made for 7 random cases of this sort (1 slower one had not ended, and may do worse). It changed none of 27 barriers by over 0.03 eV, and 1 more had a value in only one of the searches. Rearranged structures are only met by chance, and it met one over 0.1 eV below the usual search's lowest in none of those cases.", "In 4 random cases at steps, one more layer with a finer k-mesh and more vacuum changed barriers by a mean of 0.02 eV (4% of their mean size) and at most 0.05 eV, and adsorption energies by a mean of 0.01 eV (1% or less of their mean size) and at most 0.01 eV. It changed one case's Ehrlich–Schwoebel barriers by more, from +0.09 to -0.06 eV by a hop, and from -0.07 to -0.16 by exchange. Wider terraces weren't tried. "], "meanings": "An adsorption energy is from the clean slab and the free atom, and is negative where the atom binds. The terrace's hop runs along the step, between the first and second rows behind the edge's own. A barrier for descending counts from the lowest site at the brink, or from the terrace's if the brink has none. An Ehrlich–Schwoebel barrier is the descent's saddle less that of the terrace's hop. In an exchange the adatom takes the place of an atom of the edge, and pushes it out to the step's foot. Exchange on the terrace and along the foot isn't covered, though on some (100) faces it is the terrace's easier move.", "doubts": ["Some of these results are doubtful; see the notes after them."], "energies_eV": {"barrier for hopping along the step's foot": {"PBEsol": 0.754, "r²SCAN+rVV10": 0.719, "RPBE": 0.648}, "barrier for descending by a hop": {"PBEsol": 0.683, "r²SCAN+rVV10": 0.56, "RPBE": 0.546}, "barrier for descending by exchange": {"PBEsol": 0.071, "r²SCAN+rVV10": 0.068, "RPBE": 0.092}, "energy at the step's foot, from the terrace": {"PBEsol": -0.536, "r²SCAN+rVV10": -0.556, "RPBE": -0.336}, "adsorption energy at the step's foot": {"PBEsol": -6.762, "r²SCAN+rVV10": -5.771, "RPBE": -5.104}, "adsorption energy in the rearranged structure": {"PBEsol": -7.432}}, "agreement_between_methods": ["The barrier for hopping along the step's foot spans 0.106 eV among these 3 methods, or 15% of their mean size.", "The adsorption energy at the step's foot spans 1.658 eV among these 3 methods, or 28% of their mean size.", "Of descent by a hop and descent by exchange, descent by exchange is lower in PBEsol, r²SCAN+rVV10 and RPBE.", "They agree on the sign of each energy that more than one of them gives."], "rates_per_second": {"about": "At 25, 100, 250 and 400 °C, for crossing one copy of that saddle from the site that its barrier counts from, by transition-state theory with no tunnelling or recrossing. Every method takes PBEsol's prefactors, which treat the adatom alone, on a held slab, as a quantum harmonic oscillator. The prefactors haven't been checked against measurements, and an error of 0.1 eV in a barrier changes a rate 49-fold at 25 °C and 5.6-fold at 400 °C.", "hopping on the terrace": {"prefactor": "3.6e12, 3.6e12, 3.6e12, 3.6e12 (from vibrations of 3.5, 3.7 and 6.6 THz at the site, and 3.9 and 6.2 THz across the saddle)", "PBEsol": "3.5e-3, 3.6e0, 9.9e3, 8.0e5", "r²SCAN+rVV10": "6.4e1, 9.2e3, 2.7e6, 6.1e7", "RPBE": "1.9e-1, 8.9e1, 9.7e4, 4.7e6", "fastest_over_slowest": "1.8e4, 2.5e3, 2.7e2, 77"}, "hopping along the step's foot": {"prefactor": "1.7e12, 1.7e12, 1.7e12, 1.7e12 (from vibrations of 2.0, 3.6 and 6.1 THz at the site, and 4.7 and 5.7 THz across the saddle)", "PBEsol": "3.0e-1, 1.1e2, 9.0e4, 3.8e6", "r²SCAN+rVV10": "1.2e0, 3.2e2, 2.0e5, 6.9e6", "RPBE": "1.8e1, 2.9e3, 9.5e5, 2.3e7", "fastest_over_slowest": "62, 27, 10, 6.2"}, "descending by a hop": {"prefactor": "2.8e12, 2.8e12, 2.8e12, 2.8e12 (from vibrations of 3.0, 4.1 and 6.4 THz at the site, and 4.5 and 6.3 THz across the saddle)", "PBEsol": "7.9e0, 1.6e3, 7.2e5, 2.1e7", "r²SCAN+rVV10": "9.5e2, 7.5e4, 1.1e7, 1.8e8", "RPBE": "1.6e3, 1.2e5, 1.5e7, 2.2e8", "fastest_over_slowest": "2.1e2, 71, 21, 11"}, "descending by exchange": {"prefactor": "3.6e12, 3.6e12, 3.6e12, 3.6e12 (assumed to be that for hopping on the terrace, so these rates may be tenfold off or more)", "note": "The barrier is under 3 kT from 25 °C in PBEsol and r²SCAN+rVV10, and from 100 °C in RPBE. The motion is then no longer by separate hops, and the rate is only a scale.", "PBEsol": "2.3e11, 3.9e11, 7.4e11, 1.0e12", "r²SCAN+rVV10": "2.6e11, 4.3e11, 7.9e11, 1.1e12", "RPBE": "1.0e11, 2.0e11, 4.6e11, 7.3e11", "fastest_over_slowest": "2.5, 2.1, 1.7, 1.5"}}, "sites_and_saddles_in_PBEsol": {"terrace site": {"nearest_neighbours_A": "1 Ru at 2.35, 2 Ru at 2.37", "distance_beyond_the_edge's_row_A": -3.72, "height_over_the_edge's_row_A": 1.7, "most_displaced_atom_of_the_slab": "Ru, by 0.18 Å", "adatom's_Bader_charge_e": -0.05, "adatom's_Hirshfeld_moment_muB": 0.0, "change_in_the_work_function_eV": -0.27, "atoms_around_the_adatom_A": "Ru 0.00 0.00 0.00; Ru 0.00 2.00 -1.22; Ru 1.45 -0.53 -1.79; Ru -1.45 -0.53 -1.79; Ru 2.67 1.78 -1.31; Ru -2.67 1.78 -1.31; Ru 0.00 -2.75 -2.34; Ru 0.00 0.77 -3.65"}, "saddle on the terrace": {"nearest_neighbours_A": "1 Ru at 2.29, 1 Ru at 2.30, 1 Ru at 2.68", "distance_beyond_the_edge's_row_A": -3.27, "height_over_the_edge's_row_A": 1.74, "most_displaced_atom_of_the_slab": "Ru, by 0.26 Å", "adatom's_Bader_charge_e": -0.06, "adatom's_Hirshfeld_moment_muB": 0.0, "change_in_the_work_function_eV": -0.26, "adatom's_rough_share_of_the_motion_along_the_path": 0.91, "atoms_around_the_adatom_A": "Ru 0.00 0.00 0.00; Ru -0.59 -1.02 -1.96; Ru 1.00 1.54 -1.38; Ru -1.81 1.42 -1.37; Ru 2.21 -0.89 -1.93; Ru -0.48 3.62 -0.96; Ru -3.20 -0.87 -1.96; Ru 0.87 0.36 -3.76; Ru 0.87 -3.15 -2.50; Ru 3.62 1.36 -1.48"}, "site at the brink": {"energy_over_the_terrace_site_eV": 0.458, "nearest_neighbours_A": "1 Ge at 2.34, 2 Ru at 2.36", "distance_beyond_the_edge's_row_A": -1.26, "height_over_the_edge's_row_A": 1.61, "most_displaced_atom_of_the_slab": "Ge, by 0.42 Å", "adatom's_Bader_charge_e": -0.14, "adatom's_Hirshfeld_moment_muB": 0.0, "change_in_the_work_function_eV": -0.25, "atoms_around_the_adatom_A": "Ru 0.00 0.00 0.00; Ge 0.00 1.98 -1.25; Ru -1.43 -0.68 -1.76; Ru 1.43 -0.68 -1.76; Ru -2.75 1.57 -1.28; Ru 2.75 1.57 -1.28; Ru 0.00 0.62 -3.62; Ru 0.00 -2.89 -2.30"}, "saddle of the descent by a hop": {"energy_over_the_terrace_site_eV": 1.141, "nearest_neighbours_A": "2 Ru at 2.25", "distance_beyond_the_edge's_row_A": 0.81, "height_over_the_edge's_row_A": 1.44, "most_displaced_atom_of_the_slab": "Ru, by 0.24 Å", "adatom's_Bader_charge_e": -0.03, "adatom's_Hirshfeld_moment_muB": 0.38, "cell's_moment_muB": 0.43, "change_in_the_work_function_eV": -0.24, "adatom's_rough_share_of_the_motion_along_the_path": 0.93, "atoms_around_the_adatom_A": "Ru 0.00 0.00 0.00; Ru -1.55 -0.49 -1.56; Ru 1.55 -0.49 -1.56; Ru 0.00 -2.60 -2.03; Ru 0.00 0.87 -3.28; Ge 4.04 -0.49 -1.49; Ru -2.69 -2.75 -2.07; Ru 2.69 -2.75 -2.07"}, "saddle of the descent by exchange": {"energy_over_the_terrace_site_eV": 0.529, "nearest_neighbours_A": "1 Ge at 2.32, 2 Ru at 2.38", "distance_beyond_the_edge's_row_A": -0.89, "height_over_the_edge's_row_A": 1.35, "most_displaced_atom_of_the_slab": "Ge, by 0.98 Å, with its neighbours 1 Ru at 2.32, 2 Ru at 2.46 Å", "adatom's_Bader_charge_e": -0.16, "adatom's_Hirshfeld_moment_muB": 0.0, "change_in_the_work_function_eV": -0.16, "adatom's_rough_share_of_the_motion_along_the_path": 0.35, "atoms_around_the_adatom_A": "Ru 0.00 0.00 0.00; Ge 0.00 2.12 -0.96; Ru 1.42 -1.07 -1.59; Ru -1.42 -1.07 -1.59; Ru 2.72 1.14 -1.09; Ru -2.72 1.14 -1.09; Ru 0.00 0.22 -3.43; Ru 0.00 -3.31 -2.13; Ru 1.39 2.53 -2.94; Ru -1.39 2.53 -2.94"}, "site at the step's foot": {"energy_over_the_terrace_site_eV": -0.536, "nearest_neighbours_A": "1 Ru at 2.46, 2 Ru at 2.47, 1 Ru at 2.68, 1 Ru at 2.69", "distance_beyond_the_edge's_row_A": 2.42, "height_over_the_edge's_row_A": -0.16, "most_displaced_atom_of_the_slab": "Ru, by 0.11 Å", "adatom's_Bader_charge_e": -0.06, "adatom's_Hirshfeld_moment_muB": 0.0, "change_in_the_work_function_eV": -0.06, "atoms_around_the_adatom_A": "Ru 0.00 0.00 0.00; Ru -1.39 1.20 -1.64; Ru 1.39 1.20 -1.64; Ru 0.00 -1.11 -2.21; Ru -1.29 -2.32 -0.38; Ru 1.29 -2.32 -0.38; Ru -2.71 -1.04 -2.18; Ru 2.72 -1.04 -2.18; Ru 0.00 3.51 -1.21; Ru 0.00 0.92 -3.89"}, "saddle along the step's foot": {"energy_over_the_terrace_site_eV": 0.219, "nearest_neighbours_A": "1 Ru at 2.33, 1 Ru at 2.36, 1 Ru at 2.69, 1 Ru at 2.79", "distance_beyond_the_edge's_row_A": 2.29, "height_over_the_edge's_row_A": -0.01, "most_displaced_atom_of_the_slab": "Ru, by 0.08 Å", "adatom's_Bader_charge_e": 0.01, "adatom's_Hirshfeld_moment_muB": 0.0, "change_in_the_work_function_eV": -0.11, "adatom's_rough_share_of_the_motion_along_the_path": 0.93, "atoms_around_the_adatom_A": "Ru 0.00 0.00 0.00; Ru 0.16 1.41 -1.85; Ru 0.17 -2.31 -0.47; Ru -1.21 -0.90 -2.23; Ru 1.49 -0.89 -2.18; Ru -2.54 1.37 -1.81; Ge -2.59 -2.25 -0.42; Ru 2.78 -2.26 -0.46; Ru 2.83 1.37 -1.82; Ru -1.20 3.68 -1.34; Ru 1.48 3.67 -1.34"}, "rearranged structure": {"energy_over_the_terrace_site_eV": -1.205, "nearest_neighbours_A": "1 Ru at 2.52, 1 Ru at 2.59, 1 Ru at 2.60, 1 Ru at 2.62, 1 Ge at 2.63, 1 Ru at 2.64, 1 Ru at 2.68, 1 Ru at 2.71", "distance_beyond_the_edge's_row_A": 0.02, "height_over_the_edge's_row_A": 0.01, "most_displaced_atom_of_the_slab": "Ge, by 2.65 Å, with its neighbours 1 Ru at 2.48, 2 Ru at 2.59, 2 Ru at 2.63 Å", "adatom's_Bader_charge_e": -0.07, "adatom's_Hirshfeld_moment_muB": 0.0, "change_in_the_work_function_eV": 0.04, "atoms_around_the_adatom_A": "Ru 0.00 0.00 0.00; Ru 0.00 -0.98 -2.32; Ru -1.35 -2.15 -0.49; Ru 1.35 1.32 -1.79; Ru 1.34 -2.19 -0.50; Ge -1.35 2.21 0.42; Ru -1.35 1.27 -1.88; Ru 2.68 -0.03 -0.04; Ru -2.71 0.00 0.00; Ru 2.68 -0.99 -2.32; Ru -2.70 -0.98 -2.32; Ru 0.02 3.58 -1.30; Ru 0.01 1.01 -4.06"}}, "clean_surface": {"work_function_eV": {"PBEsol": 4.85, "r²SCAN+rVV10": 4.82, "RPBE": 4.55}, "largest_Hirshfeld_moment_of_an_atom_muB": {"PBEsol": 0.0, "r²SCAN+rVV10": 0.93, "RPBE": 0.0}}, "free_atom": {"moment_muB": {"PBEsol": 4.0, "r²SCAN+rVV10": 4.0, "RPBE": 4.0}}, "notes_on_the_results": {"doubts": ["The search met a structure in which the atom has gone beneath the surface, or displaced or reacted with its atoms, and which is 0.67 eV lower in PBEsol. So any barriers are those of a metastable adatom. In PBEsol that structure is the exchange's end.", "For the saddle on the terrace, the program warned in r²SCAN+rVV10 that a lower magnetic order may exist.", "For the terrace site, saddle on the terrace, site at the step's foot and saddle along the step's foot, the program warned in r²SCAN+rVV10 that it couldn't confirm the electronic state as the lowest.", "The methods give the adatom unlike spins at its lowest site, with 0.0 μB in PBEsol, 1.7 μB in r²SCAN+rVV10 and 0.0 μB in RPBE.", "The clean slab is magnetic in r²SCAN+rVV10 (up to 0.93 μB on an atom), but not in PBEsol and RPBE. That magnetism may be an error of the functional, which its values then carry."]}, "run_times": ["r²SCAN+rVV10 relaxation of a bulk metal in the DFT code (2 atoms): 12 s on 8 vCPUs (AMD EPYC).", "r²SCAN+rVV10 relaxation of a clean slab (108 atoms): 15,079 s on 16 vCPUs (Intel Xeon).", "PBEsol relaxation of a bulk metal in the DFT code (2 atoms): 8 s on 8 vCPUs (AMD EPYC).", "PBEsol relaxation of a clean slab, 2 runs (108 atoms): 267 to 662 s each on 16 vCPUs (AMD EPYC).", "search for sites and paths on the learned potential PET-MAD-S v1.6.0 (109 atoms): 744 s on 8 vCPUs (Intel Xeon).", "PBEsol single points that steer the search in the DFT code, 12 runs (109 atoms): 156 to 734 s each on 16 vCPUs (AMD EPYC, Intel Xeon).", "search for sites and paths on the learned potential PET-OMAD-S v1.0.0, corrected to the DFT points so far (109 atoms): 370 s on 16 vCPUs (AMD EPYC).", "search for sites and paths on the learned potential PET-OMAD-S v1.0.0, corrected to the DFT points so far, 4 runs (109 atoms): 381 to 489 s each on 8 vCPUs (AMD EPYC, Intel Xeon).", "PBEsol points that settle a minimum, and its search for lower states, in the DFT code, 5 runs (109 atoms): 643 to 2,318 s each on 16 vCPUs (AMD EPYC, Intel Xeon, Intel Xeon 6975P-C).", "PBEsol points that settle a saddle, and its search for lower states, in the DFT code, 7 runs (109 atoms): 815 to 6,417 s each on 16 vCPUs (AMD EPYC, Intel Xeon).", "PBEsol single point of a clean slab, with the search for lower states, in the DFT code (108 atoms): 629 s on 16 vCPUs (Intel Xeon).", "PBEsol states of a free atom in the DFT code (1 atoms): 14 s on 8 vCPUs (AMD EPYC).", "PBEsol single points for the adatom's vibrations in the DFT code, 6 runs (109 atoms): 348 to 5,195 s each on 16 vCPUs (AMD EPYC, Intel Xeon).", "single point of the clean slab, with no result as it passed its time limit: 14,404 s on 16 vCPUs (Intel Xeon).", "r²SCAN+rVV10 single point of a clean slab, with the search for lower states, in the DFT code (108 atoms): 7,637 s on 32 vCPUs (AMD EPYC 9755).", "r²SCAN+rVV10 states of a free atom in the DFT code (1 atoms): 40 s on 8 vCPUs (AMD EPYC).", "r²SCAN+rVV10 points that settle a minimum, and its search for lower states, in the DFT code, 3 runs (109 atoms): 1,754 to 9,451 s each on 32 vCPUs (AMD EPYC, Intel Xeon).", "r²SCAN+rVV10 points that settle a saddle, and its search for lower states, in the DFT code, 7 runs (109 atoms): 3,210 to 25,000 s each on 32 vCPUs (AMD EPYC, AMD EPYC 9755, Intel Xeon).", "RPBE relaxation of a bulk metal in the DFT code (2 atoms): 8 s on 8 vCPUs (AMD EPYC).", "RPBE relaxation of a clean slab, 2 runs (108 atoms): 845 to 2,998 s each on 16 vCPUs (Intel Xeon).", "RPBE single point of a clean slab, with the search for lower states, in the DFT code (108 atoms): 572 s on 16 vCPUs (AMD EPYC).", "RPBE states of a free atom in the DFT code (1 atoms): 16 s on 8 vCPUs (AMD EPYC).", "RPBE points that settle a minimum, and its search for lower states, in the DFT code, 3 runs (109 atoms): 994 to 2,845 s each on 16 vCPUs (AMD EPYC, Intel Xeon).", "RPBE points that settle a saddle, and its search for lower states, in the DFT code, 7 runs (109 atoms): 858 to 3,731 s each on 16 vCPUs (AMD EPYC, Intel Xeon, Intel Xeon 6975P-C)."]}